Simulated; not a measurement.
{"formula": "Sr2N", "space_group": "R-3m", "property": "orbital make-up of the electronic states", "method": {"name": "r²SCAN+rVV10, with Löwdin's projections of the states", "program": "our DFT code", "known_error": "In our tests on 61 crystals, our DFT code and VASP agreed within 0.05 eV on a centre and 1 point on a share nine times in ten, but another choice of orbitals often changes a share by 10 to 60% of itself, and typically moves a centre by 0.1 eV, or by 0.3 for an early metal's d and 0.7 for a metal's p."}, "notes": ["Our DFT code projects the states on free atoms' orbitals, made orthogonal by Löwdin's method, and our own script averages over energy, so counts and shares are approximate.", "A shell's centre is the mean energy of the middle 80% of its filled states, over all its element's atoms, and its marks are the means around their 10% and 90% points. Its count includes its share of the bonds, so a formally empty shell has one too.", "What a shell has below the lowest energy that is counted, as in the 2s bands of N, O and F, is left out, so its count can be short.", "Energies are from the Fermi level, and states are counted down to −12 eV. A shell may have gaps between its marks, so its centre is a mean and needn't be a level. Weight in a distant band can pull a mark far out, and the centre too.", "Densities of states are of both spins, and are converged to about 5%, except beside narrow peaks and in dips. Those at the Fermi level are averaged over about 0.1 eV, so beside a steep edge they take in its tail.", "The rest of the states lies in shells that aren't named, such as most elements' outer s, or in no orbital, as between the atoms. Most metals' empty p shells aren't projected on, so their neighbours' counts and shares take in part of that weight.", "The empty d shell of Sr is projected on for the shares, and not for the counts.", "The d shell of Sr is wide enough to take in part of the neighbours' states, so its weight at the Fermi level can be too high."], "values": {"filled_shells": {"N 2p": {"electrons_per_atom": 4.8, "centre_eV": -1.78, "lower_mark_eV": -2.4, "upper_mark_eV": -1.4}}, "states_at_the_fermi_level_per_eV_per_atom": 0.29, "mean_states_per_eV_per_atom_in_ranges_from_the_fermi_level": {"−1.5 to 0 eV": 0.39, "−0.3 to 0 eV": 0.29, "0 to 0.3 eV": 0.3, "0 to 1.5 eV": 0.33}, "shares_at_the_fermi_level_percent": {"Sr 4d": 56, "N 2p": 13, "the rest": 31}, "states_at_the_fermi_level_per_eV_per_atom_of_its_element": {"Sr 4d": 0.25, "N 2p": 0.11}}, "structure": {"cell": {"a": 3.818, "c": 20.895}, "sites": [["Sr", "6c", 0, 0, 0.2681], ["N", "3a", 0, 0, 0]], "relaxed_in": "r²SCAN+rVV10", "starting_structure": "a calculated one from the Materials Project"}, "ground_state": {"method": "r²SCAN+rVV10", "program": "our DFT code", "energy_above_hull_meV_per_atom": 0, "magnetic_order": "none"}, "notes_on_the_results": {"notes": ["Within 1.5 eV of the Fermi level the density of states, per eV and atom and averaged over about 0.1 eV, is highest (3.88) at the lower end of that range. Within 1.5 eV of the Fermi level it is lowest (0.088) at −1.25 eV."]}, "run_times": {"this_property": ["Our DFT code, r²SCAN+rVV10 single point with density of states, 2 runs (3 atoms, 11×11×11 k-mesh, 20×20×20 k-mesh for the density of states): 6 to 10 s each on 16 vCPUs (AMD EPYC).", "Of these, the runs added for the analysis of the shells used 2.7 vCPU-minutes.", "Of these, the runs added for the analysis of the Fermi level used 96 vCPU-seconds."]}}